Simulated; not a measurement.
{"formula": "FeSn(BO3)2", "space_group": "P-1", "property": "phonon spectrum", "method": {"name": "harmonic phonons by finite displacements in r²SCAN+U", "program": "The DFT code for the forces and phonopy 4.13 for the interpolation, with our own scripts for the force constants and sums", "known_error": "In our tests of r²SCAN on magnetic insulators, mostly with a U, the highest optical frequency at Γ, without any longitudinal shift, was typically 1% from the measured one and at worst 35% (17 crystals), and the entropy, which lacks the spins' part, up to 22% too low (4)."}, "notes": ["The force constants are from frozen waves at 8 distinct wavevectors, on a superlattice that is at least 9 Å across.", "The LO–TO splitting is from Born charges and ε∞ found by perturbation theory with PBEsol+U, on the crystal as relaxed in PBEsol+U, with a U of 3.5 eV on Fe, so the longitudinal modes and the highest frequency are less sure than the rest.", "The optical frequencies at Γ are without the shift of the longitudinal modes.", "On a superlattice under 10 Å across the displacements may be off by 5% or more, since it has few of the long waves on which they rest.", "The sums over the modes are given whether or not the crystal survives to each temperature, and leave out anharmonicity, thermal expansion and the spins' part.", "An instability between the calculated wavevectors could be missed, as could a weak one to a uniform strain.", "The Debye temperature is that of a Debye spectrum with the same mean frequency, and can lie far from the usual one, which rests on the sound waves.", "The dispersion's lines are in the reciprocal axes of the conventional cell, and run from Γ up to the wave that doubles the primitive cell. A point with * is interpolated, which is least sure for the lowest branches, and can make a real mode imaginary. At ζ = 0 the longitudinal modes have their shift for that direction. On a superlattice under 10 Å across, a low mode with * can be off by half or more, as one was in our test of HfVGe.", "Wavevectors q are in the reciprocal axes of the conventional cell.", "The values leave out spin–orbit coupling.", "The remaining notes are on the crystal's structure and ground state.", "The crystal's structure is within 0.1 Å of space group R-3.", "In our tests on oxides, the gap in r²SCAN with a U missed measured ones by 0.5 eV on average, and was about as often too wide as too narrow.", "r²SCAN+U can choose the wrong magnetic order, or give one to a crystal that really has none.", "With a U, an order of the d orbitals can distort a crystal far more than it really does."], "caution": "Some of these results are doubtful; see the notes after them.", "structure": {"cell": {"a": 4.731, "b": 4.749, "c": 5.739, "alpha": 90.47, "beta": 113.99, "gamma": 119.7}, "sites": [["Fe", "1a", 0, 0, 0], ["Sn", "1g", 0, 0.5, 0.5], ["B", "2i", 0.4921, 0.2462, 0.7396], ["O", "2i", 0.2072, 0.9544, 0.742], ["O", "2i", 0.2133, 0.7464, 0.2599], ["O", "2i", 0.4835, 0.5314, 0.7401]], "relaxed_in": "r²SCAN+U (U = 2.5 eV on Fe)", "starting_structure": "a calculated one, made by putting other elements into a structure from the Materials Project or the Crystallography Open Database and relaxing it with the learned potential PET-OMat"}, "values": {"has_imaginary_modes": false, "highest_frequency_cm-1": 1388, "optical_frequencies_at_gamma_cm-1": [185, 188, 215, 233, 235, 238, 250, 269, 325, 353, 370, 377, 390, 431, 476, 637, 650, 671, 673, 712, 738, 942, 950, 1222, 1236, 1243, 1246], "highest_longitudinal_frequency_at_gamma_cm-1": 1388, "frequencies_at_zone_boundary_cm-1": {"q = (0, 0, 1/2)": [68, 93, 152, 152, 161, 218, 242, 250, 250, 253, 303, 313, 354, 372, 376, 388, 459, 472, 654, 656, 659, 664, 757, 768, 947, 947, 1227, 1231, 1240, 1249], "q = (1/2, 1/2, 1/2)": [115, 139, 142, 170, 202, 209, 235, 236, 260, 289, 302, 327, 331, 390, 416, 420, 425, 436, 631, 638, 662, 670, 725, 730, 946, 949, 1241, 1276, 1282, 1335], "q = (0, 1/2, 1/2)": [116, 135, 141, 171, 199, 208, 227, 238, 263, 285, 293, 330, 351, 397, 415, 421, 423, 436, 625, 643, 659, 668, 723, 731, 945, 950, 1232, 1266, 1289, 1327], "q = (1/2, 0, 0)": [117, 134, 145, 166, 202, 207, 234, 241, 264, 285, 296, 327, 332, 390, 415, 421, 428, 436, 623, 640, 660, 670, 720, 731, 946, 950, 1235, 1268, 1291, 1350], "q = (0, 1/2, 0)": [117, 131, 172, 174, 193, 200, 221, 223, 276, 281, 295, 313, 368, 380, 383, 409, 435, 444, 628, 636, 664, 673, 725, 728, 946, 948, 1238, 1253, 1311, 1341], "q = (1/2, 1/2, 0)": [122, 133, 171, 176, 192, 200, 210, 224, 283, 285, 298, 314, 360, 368, 381, 419, 428, 436, 632, 636, 666, 675, 725, 727, 947, 947, 1247, 1262, 1315, 1350], "q = (1/2, 0, 1/2)": [127, 142, 168, 174, 191, 202, 215, 228, 280, 282, 296, 316, 375, 384, 384, 404, 430, 436, 631, 633, 667, 672, 723, 728, 947, 948, 1247, 1260, 1306, 1350]}, "dispersion_cm-1": {"(ζ, 0, 0)": {"ζ = 0": [0, 0, 0, 186, 189, 219, 233, 238, 250, 261, 270, 325, 353, 372, 390, 419, 448, 476, 637, 650, 672, 679, 723, 738, 942, 951, 1222, 1242, 1243, 1356], "ζ = 1/4*": [81, 99, 149, 172, 180, 203, 237, 242, 255, 275, 293, 313, 356, 370, 401, 411, 441, 459, 641, 644, 662, 670, 721, 737, 944, 949, 1227, 1255, 1267, 1355], "ζ = 1/2": [117, 134, 145, 166, 202, 207, 234, 241, 264, 285, 296, 327, 332, 390, 415, 421, 428, 436, 623, 640, 660, 670, 720, 731, 946, 950, 1235, 1268, 1291, 1350]}, "(0, ζ, 0)": {"ζ = 0": [0, 0, 0, 187, 191, 217, 233, 235, 250, 260, 271, 325, 353, 377, 390, 429, 438, 476, 637, 650, 672, 682, 716, 738, 942, 950, 1222, 1243, 1245, 1370], "ζ = 1/4*": [65, 83, 148, 180, 186, 205, 224, 243, 258, 272, 292, 315, 363, 377, 400, 403, 426, 462, 628, 654, 666, 675, 719, 735, 945, 948, 1230, 1245, 1278, 1358], "ζ = 1/2": [117, 131, 172, 174, 193, 200, 221, 223, 276, 281, 295, 313, 368, 380, 383, 409, 435, 444, 628, 636, 664, 673, 725, 728, 946, 948, 1238, 1253, 1311, 1341]}, "(0, 0, ζ)": {"ζ = 0": [0, 0, 0, 186, 188, 233, 234, 238, 250, 262, 290, 325, 353, 370, 377, 390, 461, 476, 637, 650, 671, 673, 738, 773, 942, 952, 1222, 1236, 1243, 1246], "ζ = 1/4*": [44, 58, 101, 171, 175, 229, 236, 246, 252, 256, 295, 320, 353, 370, 376, 390, 460, 474, 643, 653, 668, 669, 746, 772, 944, 951, 1224, 1233, 1242, 1248], "ζ = 1/2": [68, 93, 152, 152, 161, 218, 242, 250, 250, 253, 303, 313, 354, 372, 376, 388, 459, 472, 654, 656, 659, 664, 757, 768, 947, 947, 1227, 1231, 1240, 1249]}}, "density_of_states": {"bin_width_cm-1": 100, "percent_of_modes": [2, 15, 19, 13, 11, 0, 13, 7, 0, 7, 0, 0, 10, 4]}, "mean_frequency_cm-1": 535, "mean_frequency_by_element_cm-1": {"Fe": 198, "Sn": 207, "B": 901, "O": 525}, "debye_temperature_of_the_mean_frequency_K": 1027, "widest_gap_cm-1": 269, "branch_groups": [{"branches": 18, "range_cm-1": [0, 476], "kinetic_energy_percent": {"O": 59, "Fe": 17, "Sn": 16}}, {"branches": 4, "range_cm-1": [621, 683], "kinetic_energy_percent": {"O": 92}}, {"branches": 2, "range_cm-1": [712, 773], "kinetic_energy_percent": {"B": 67, "O": 33}}, {"branches": 2, "range_cm-1": [942, 952], "kinetic_energy_percent": {"O": 99}}, {"branches": 4, "range_cm-1": [1221, 1388], "kinetic_energy_percent": {"B": 74, "O": 26}}], "zero_point_energy_meV_per_atom": 99.6, "vibrational_free_energy_meV_per_atom": {"50 K": 100, "100 K": 99, "200 K": 93, "298 K": 81, "600 K": 15, "1000 K": -123}, "vibrational_entropy_J_per_K_mol_atoms": {"50 K": 0.5, "100 K": 2.8, "200 K": 8.7, "298 K": 14.2, "600 K": 27.1, "1000 K": 38.5}, "isochoric_heat_capacity_J_per_K_mol_atoms": {"50 K": 1.5, "100 K": 5.5, "200 K": 11.8, "298 K": 15.6, "600 K": 21.1, "1000 K": 23.3}, "isochoric_specific_heat_at_298_K_J_per_g_K": 0.533, "mean_on_site_force_constant_N_per_m": {"Fe": 148, "Sn": 420, "B": 618, "O": 343}, "rms_displacement_along_one_axis_at_298_K_Å": {"Fe": 0.071, "Sn": 0.059, "B": 0.069, "O": 0.076}, "rms_displacement_along_one_axis_at_0_K_Å": {"Fe": 0.041, "Sn": 0.03, "B": 0.051, "O": 0.053}, "rms_displacement_by_axis_at_298_K_Å": {"Fe": {"a": 0.071, "b": 0.071, "c": 0.072}, "Sn": {"a": 0.058, "b": 0.057, "c": 0.062}, "B": {"a": 0.065, "b": 0.065, "c": 0.074}, "O": {"a": 0.07, "b": 0.07, "c": 0.083}}}, "ground_state": {"method": "r²SCAN+U", "program": "dft", "energy_above_hull_meV_per_atom": 0, "magnetic_order": "antiferromagnetic"}, "notes_on_the_results": {"notes": ["The zone's boundary is listed only where a wave doubles the cell. The softest mode there has 54% of its kinetic energy on Sn and 38% on O, and moves the atoms mostly along b.", "The forces are those of its calculated antiferromagnetic order at 0 K.", "Its d or f orbitals are ordered, and how its modes split depends on which of their states the search found.", "The remaining notes are on the crystal's structure and ground state.", "The crystal's relaxation began in space group R-3 with 10 atoms in the primitive cell, and didn't keep that symmetry."]}, "run_times": {"this_property": ["r²SCAN+U single point, 153 runs (spin-polarised): from 18 s (20 atoms, 192 k-points) to 2.1 min (40 atoms, 96 k-points) on 16 vCPUs, summing to 3.0 h.", "PBEsol+U single point, 5 runs (20 atoms, spin-polarised): from 6 s (32 k-points, light settings) to 67 s (200 k-points) on 4 vCPUs, summing to 2.2 min.", "PBEsol+U search for the lowest filling of the orbitals, 2 runs (20 atoms, 18 k-points, spin-polarised, light settings): 9 to 23 s each on 4 vCPUs.", "PBEsol+U relaxation (20 atoms, 48 k-points, spin-polarised, 6 steps): 38 s on 4 vCPUs (Intel Xeon Platinum 8488C).", "PBEsol+U single point with band energies (20 atoms, 200 k-points, bands at 186 k-points, spin-polarised): 24 s on 16 vCPUs (Intel Xeon).", "PBEsol+U single point with band energies (20 atoms, 200 k-points, bands at 14 k-points, spin-polarised): 27 s on 4 vCPUs (AMD EPYC 9R45).", "PBEsol+U DFPT permittivity and Born charges with their ground state (20 atoms, 72 k-points, 288-point k-mesh for the field's response in a reduced basis, spin-polarised): 3.9 min on 16 vCPUs (AMD EPYC).", "phonopy, phonon spectrum and thermal properties from given force constants (10 atoms): 6 s on 4 vCPUs (AMD EPYC).", "phonopy, phonon density of states from given force constants (10 atoms): 3 s on 4 vCPUs (AMD EPYC).", "phonopy, phonon dispersion from given force constants (10 atoms): 1 s on 4 vCPUs (AMD EPYC).", "Together these used 50 vCPU-hours."]}}